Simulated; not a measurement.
{"formula": "AgInSeS", "space_group": "Cc", "property": "point defect", "of": {"defect": "Sn on In's site"}, "method": {"name": "r²SCAN+rVV10 supercell at one k-point, searched from several starting structures in PBEsol, corrected for its size, and set against HSE06's band edges", "program": "VASP 6.6.1, with our DFT code for the band edges and the permittivity, and pydefect 0.10.1 for the correction", "known_error": "Twenty donors' levels were 0.15 eV from measured ones on average, but the seven deeper than 0.1 eV were 0.4 off and the worst 1.4; formation energies were 0.5 eV off for Schottky and Frenkel pairs, nearly all in halides, and a like calculation of neutral oxygen vacancies was 0.8 eV off."}, "notes": ["Charges from +1 to −1 were calculated, in a supercell of 48 atoms whose images lie 11.1 Å apart. There, at one mean-value k-point, away from Γ, VASP relaxed nine defect structures with PBEsol, and then, with r²SCAN+rVV10, the best at each charge that the defect held. A relaxation stops, often at its first step in the second functional, once it is predicted to gain under 4 meV more in the first or 8 meV in the second, and that gain is counted. One that runs out of steps may have up to 50 meV left. The size correction (after Kumagai and Oba) uses a static permittivity of 10.2 to 11.0 by axis.", "Only the nearest neighbours are listed, so longer bonds may be left out.", "The remaining notes are on the crystal's structure and ground state.", "r²SCAN+rVV10 puts Cu's and Ag's filled d levels too high, so such a compound's gap is typically 0.6 to 1.1 eV too narrow, and can close."], "caution": "Some of these results are doubtful; see the notes after them.", "values": {"host_band_gap_eV": 1.22, "stable_charges": [1, 0], "further_charges_may_be_stable": true, "transition_levels": [{"charges": "+1/0", "above_valence_band_eV": null, "below_conduction_band_eV": null}], "formation_energy_with_fermi_level_at_valence_band_top_eV": {"+1": -0.33, "0": null, "-1": 2.41}, "formation_energy_with_fermi_level_in_mid_gap_eV": 0.28, "growth_for_these_energies": {"favours_the_defect": "most", "chemical_potentials_from_elements_at_0_K_eV": {"Sn": -0.76, "In": -1.25}, "in_equilibrium_with": ["elemental Ag", "solid AgInSe₂ from the Materials Project", "solid AgInSnS₄ from the Materials Project"]}}, "structure": {"cell": {"a": 8.453, "b": 8.481, "c": 7.111, "beta": 126.01}, "sites": [["Ag", "4a", 0, 0.1519, 0], ["In", "4a", 0.0113, 0.3753, 0.504], ["Se", "4a", 0.1328, 0.1187, 0.746], ["S", "4a", 0.1329, 0.3884, 0.2602]], "relaxed_in": "r²SCAN+rVV10", "starting_structure": "a calculated one from the Open Quantum Materials Database"}, "ground_state": {"method": "r²SCAN+rVV10", "program": "our DFT code", "energy_above_hull_meV_per_atom": 5, "magnetic_order": "none"}, "notes_on_the_results": {"notes": ["Aligned by the mean electrostatic potential, HSE06's valence-band top lies 0.39 eV below r²SCAN+rVV10's, and its conduction-band bottom 0.23 eV above r²SCAN+rVV10's, whose gap is 0.60 eV with the supercell's settings. Unless it is said below, a deep level stays put while those edges move, so its depth changes by that edge's shift.", "The level (+1/0) isn't settled: at a charge of 0, the search for a trapped electron found only one that has at most a quarter of its orbital on any one atom, and whose depth this method can't give. It isn't known whether the defect can turn negative.", "At a charge of +1, it has 2 S at 2.44 Å and 2 Se at 2.55 Å, where In had 2 S at 2.49 Å and 2 Se at 2.59 Å.", "At a charge of −1 it or the atoms near it can rearrange, but the best such structure that was found misses being stable by 0.31 eV where it comes nearest: it has 2 S at 2.71 Å and 2 Se at 2.84 Å, where In had 2 S at 2.49 Å and 2 Se at 2.59 Å, and lies 0.7 Å off the site.", "These energies put the crystal 5 meV per atom above its competing phases of other formulas, which is within the functional's error, so it is taken as level with them, which narrows the chemical potentials' range or fixes them.", "These further numbers aren't settled. By r²SCAN+rVV10's own states, at +1, 0 and −1, (+1/0) lies 0.08 eV inside the conduction band. At a charge of 0 the search for a trapped electron found one that is bound by 0.01 eV, but only 23% of it lies on its leading atom. The distortion that traps the electron costs 0.42 eV, so that its light would peak at 0.79 eV.", "These numbers aren't settled, and are only for information. With the Fermi level at the valence-band top, the formation energy came out at 0.88 eV or less at a charge of 0. A bound isn't a run's energy, but that of the next charge with a weakly bound carrier added.", "With the Fermi level less than 0.33 eV above the valence-band top its energy is below zero, so it would form until it had pushed the Fermi level back."]}, "run_times": {"this_property": ["Our DFT code, r²SCAN single point, 2 runs (8 atoms): 11 s (48 k-points) and 23 s (200 k-points) on 4 vCPUs (AMD EPYC).", "Our DFT code, r²SCAN single point with band energies (8 atoms, 120 k-points, bands at 172 k-points): 20 s on 16 vCPUs (AMD EPYC).", "Our DFT code, r²SCAN single point with band energies, 2 runs (8 atoms): 12 s (100 k-points, bands at 4 k-points) and 19 s (120 k-points, bands at 5 k-points) on 4 vCPUs (AMD EPYC).", "Our DFT code, HSE06 single point with band energies (8 atoms, 75 k-points, bands at 1 k-point): 78 s on 16 vCPUs (AMD EPYC).", "Our DFT code, r²SCAN DFPT Γ-point phonons, permittivity and Born charges with their ground state (8 atoms, 200 k-points, further k-points of its own for the field's response): 2.6 min on 16 vCPUs (AMD EPYC).", "pydefect, finite-size charge corrections, 13 runs: 2 to 3 s each on 4 vCPUs, summing to 32 s.", "Its runs, timed or not, include those on the perfect crystal, and any on an element, but not those behind its hull of competing phases."]}}